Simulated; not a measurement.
{"series": "recombinative desorption, as the site changes (reaction: Cl* + H* → HCl(g); crystal: Si; face: (001)-2×1; cover of the other sites: H; site's atoms: Si and C)", "what_changes": "the site", "about": "These values are gathered from the members' own records, and the series may have further members that aren't given here. A pair of members is compared in the methods that have both. The methods disagree on it if two put it in opposite orders, each by more than any stated margin, and it's otherwise too close to tell if one is within that margin. Signs are counted likewise. A percentage is null where the mean size is within the margin. Agreement between methods doesn't show that they're right.", "quantities": [{"quantity": "the barrier from the lowest earlier minimum on the surface to the saddle, in eV", "methods_and_checks": [{"for": ["at neighbouring atoms of two dimers in one row (Si–Cl and C–H)"], "about": "Plane-wave PAW DFT on slabs in the DFT code, with no zero-point terms. A learned potential proposed the structures, r²SCAN+rVV10 converged them, and any other method is a single point on those. This sort of step missed our check against measurements. Against 6 measured barriers to the desorption of H₂ from Si, Ge and diamond, and of HCl and HBr from Ge, with zero-point terms added and the lowest of our mechanisms for each, r²SCAN+rVV10 was off by 0.33 eV on average (15% of their mean size), and too high in 4. On the same structures the error was 0.34 eV (15%) in HSE06-D3(BJ), 0.43 eV (19%) in rev-vdW-DF2, 0.49 eV (21%) in RPBE. Of 8 differences over 0.3 eV between those cases, r²SCAN+rVV10 had the right sign in 8, and was off by 0.63 eV (39%) on average. Most of the references rest on desorption peaks with an assumed prefactor, and are uncertain by about 15%. The largest misses, on diamond, are each for one mechanism. RPBE has no dispersion term, so can put a state that dispersion binds, as it does a large adsorbed molecule, far too high. The methods' agreement is therefore also counted without it."}, {"for": ["at the two atoms of one dimer (Si–Cl and C–H)"], "about": "Plane-wave PAW DFT on slabs in the DFT code, with no zero-point terms. A learned potential proposed the structures, r²SCAN+rVV10 converged them, and any other method is a single point on those. This sort of step missed our check against measurements. Against 6 measured barriers to the desorption of H₂ from Si, Ge and diamond, and of HCl and HBr from Ge, with zero-point terms added and the lowest of our mechanisms for each, r²SCAN+rVV10 was off by 0.33 eV on average (15% of their mean size), and too high in 4. On the same structures the error was 0.34 eV (15%) in HSE06-D3(BJ), 0.43 eV (19%) in rev-vdW-DF2, 0.49 eV (21%) in RPBE. Of 8 differences over 0.3 eV between those cases, r²SCAN+rVV10 had the right sign in 8, and was off by 0.63 eV (39%) on average. Most of the references rest on desorption peaks with an assumed prefactor, and are uncertain by about 15%. The largest misses, on diamond, are each for one mechanism. RPBE has no dispersion term, so can put a state that dispersion binds, as it does a large adsorbed molecule, far too high. The methods' agreement is therefore also counted without it. A value “on a cluster” is a hybrid's on the slab, corrected to the named method on a cluster that is cut from it, and so isn't independent of that hybrid's."}], "members": [{"member": "at neighbouring atoms of two dimers in one row (Si–Cl and C–H)", "note": "Its own record lists a doubt. Its saddle is very loose, or another motion's.", "r²SCAN+rVV10": 3.38, "HSE06-D3(BJ)": 3.47, "rev-vdW-DF2": 3.27, "RPBE": 3.29}, {"member": "at the two atoms of one dimer (Si–Cl and C–H)", "note": "Its own record lists a doubt.", "r²SCAN+rVV10": 2.93, "CCSD(T) on a cluster": 3.16, "HSE06-D3(BJ)": 2.98, "rev-vdW-DF2": 2.72, "RPBE": 2.68, "ωB97M-V": 3.22}], "agreement": {"margin": 0.03, "all methods but RPBE and CCSD(T) on a cluster": {"on_each_member's_sign": {"agree": 2, "disagree": 0}, "on_each_pair's_order": {"agree": 1, "disagree": 0}}, "all methods": {"on_each_member's_sign": {"agree": 2, "disagree": 0}, "on_each_pair's_order": {"agree": 1, "disagree": 0}}, "HSE06-D3(BJ) against r²SCAN+rVV10": {"on_each_member's_sign": {"agree": 2, "disagree": 0}, "on_each_pair's_order": {"agree": 1, "disagree": 0}, "mean_difference": 0.07, "mean_absolute_difference_as_percent_of_the_mean_size": 2.2, "mean_absolute_difference_in_changes_between_members_as_percent_of_their_mean_size": 8.9}, "rev-vdW-DF2 against r²SCAN+rVV10": {"on_each_member's_sign": {"agree": 2, "disagree": 0}, "on_each_pair's_order": {"agree": 1, "disagree": 0}, "mean_difference": -0.16, "mean_absolute_difference_as_percent_of_the_mean_size": 5.1, "mean_absolute_difference_in_changes_between_members_as_percent_of_their_mean_size": 22.2}, "RPBE against r²SCAN+rVV10": {"on_each_member's_sign": {"agree": 2, "disagree": 0}, "on_each_pair's_order": {"agree": 1, "disagree": 0}, "mean_difference": -0.17, "mean_absolute_difference_as_percent_of_the_mean_size": 5.4, "mean_absolute_difference_in_changes_between_members_as_percent_of_their_mean_size": 35.6}}}, {"quantity": "the largest rise on the whole way from the reactants to the products, any desorption included, in eV", "methods_and_checks": [{"for": ["at neighbouring atoms of two dimers in one row (Si–Cl and C–H)"], "about": "Plane-wave PAW DFT on slabs in the DFT code, with no zero-point terms. A learned potential proposed the structures, r²SCAN+rVV10 converged them, and any other method is a single point on those. This sort of step missed our check against measurements. Against 6 measured barriers to the desorption of H₂ from Si, Ge and diamond, and of HCl and HBr from Ge, with zero-point terms added and the lowest of our mechanisms for each, r²SCAN+rVV10 was off by 0.33 eV on average (15% of their mean size), and too high in 4. On the same structures the error was 0.34 eV (15%) in HSE06-D3(BJ), 0.43 eV (19%) in rev-vdW-DF2, 0.49 eV (21%) in RPBE. Of 8 differences over 0.3 eV between those cases, r²SCAN+rVV10 had the right sign in 8, and was off by 0.63 eV (39%) on average. Most of the references rest on desorption peaks with an assumed prefactor, and are uncertain by about 15%. The largest misses, on diamond, are each for one mechanism. RPBE has no dispersion term, so can put a state that dispersion binds, as it does a large adsorbed molecule, far too high. The methods' agreement is therefore also counted without it."}, {"for": ["at the two atoms of one dimer (Si–Cl and C–H)"], "about": "Plane-wave PAW DFT on slabs in the DFT code, with no zero-point terms. A learned potential proposed the structures, r²SCAN+rVV10 converged them, and any other method is a single point on those. This sort of step missed our check against measurements. Against 6 measured barriers to the desorption of H₂ from Si, Ge and diamond, and of HCl and HBr from Ge, with zero-point terms added and the lowest of our mechanisms for each, r²SCAN+rVV10 was off by 0.33 eV on average (15% of their mean size), and too high in 4. On the same structures the error was 0.34 eV (15%) in HSE06-D3(BJ), 0.43 eV (19%) in rev-vdW-DF2, 0.49 eV (21%) in RPBE. Of 8 differences over 0.3 eV between those cases, r²SCAN+rVV10 had the right sign in 8, and was off by 0.63 eV (39%) on average. Most of the references rest on desorption peaks with an assumed prefactor, and are uncertain by about 15%. The largest misses, on diamond, are each for one mechanism. RPBE has no dispersion term, so can put a state that dispersion binds, as it does a large adsorbed molecule, far too high. The methods' agreement is therefore also counted without it. A value “on a cluster” is a hybrid's on the slab, corrected to the named method on a cluster that is cut from it, and so isn't independent of that hybrid's."}], "members": [{"member": "at neighbouring atoms of two dimers in one row (Si–Cl and C–H)", "note": "Its own record lists a doubt.", "r²SCAN+rVV10": 3.59, "HSE06-D3(BJ)": 3.72, "rev-vdW-DF2": 3.46, "RPBE": 3.29}, {"member": "at the two atoms of one dimer (Si–Cl and C–H)", "note": "Its own record lists a doubt.", "r²SCAN+rVV10": 3.21, "CCSD(T) on a cluster": 3.16, "HSE06-D3(BJ)": 3.29, "rev-vdW-DF2": 3.0, "RPBE": 2.7, "ωB97M-V": 3.34}], "agreement": {"margin": 0.03, "all methods but RPBE and CCSD(T) on a cluster": {"on_each_member's_sign": {"agree": 2, "disagree": 0}, "on_each_pair's_order": {"agree": 1, "disagree": 0}}, "all methods": {"on_each_member's_sign": {"agree": 2, "disagree": 0}, "on_each_pair's_order": {"agree": 1, "disagree": 0}}, "HSE06-D3(BJ) against r²SCAN+rVV10": {"on_each_member's_sign": {"agree": 2, "disagree": 0}, "on_each_pair's_order": {"agree": 1, "disagree": 0}, "mean_difference": 0.105, "mean_absolute_difference_as_percent_of_the_mean_size": 3.1, "mean_absolute_difference_in_changes_between_members_as_percent_of_their_mean_size": 13.2}, "rev-vdW-DF2 against r²SCAN+rVV10": {"on_each_member's_sign": {"agree": 2, "disagree": 0}, "on_each_pair's_order": {"agree": 1, "disagree": 0}, "mean_difference": -0.17, "mean_absolute_difference_as_percent_of_the_mean_size": 5.0, "mean_absolute_difference_in_changes_between_members_as_percent_of_their_mean_size": 21.1}, "RPBE against r²SCAN+rVV10": {"on_each_member's_sign": {"agree": 2, "disagree": 0}, "on_each_pair's_order": {"agree": 1, "disagree": 0}, "mean_difference": -0.405, "mean_absolute_difference_as_percent_of_the_mean_size": 11.9, "mean_absolute_difference_in_changes_between_members_as_percent_of_their_mean_size": 55.3}}}, {"quantity": "the reaction energy, in eV", "methods_and_checks": [{"for": ["at neighbouring atoms of two dimers in one row (Si–Cl and C–H)"], "about": "Plane-wave PAW DFT on slabs in the DFT code, with no zero-point terms. A learned potential proposed the structures, r²SCAN+rVV10 converged them, and any other method is a single point on those. This sort of step missed our check against measurements. Against 6 measured barriers to the desorption of H₂ from Si, Ge and diamond, and of HCl and HBr from Ge, with zero-point terms added and the lowest of our mechanisms for each, r²SCAN+rVV10 was off by 0.33 eV on average (15% of their mean size), and too high in 4. On the same structures the error was 0.34 eV (15%) in HSE06-D3(BJ), 0.43 eV (19%) in rev-vdW-DF2, 0.49 eV (21%) in RPBE. Of 8 differences over 0.3 eV between those cases, r²SCAN+rVV10 had the right sign in 8, and was off by 0.63 eV (39%) on average. Most of the references rest on desorption peaks with an assumed prefactor, and are uncertain by about 15%. The largest misses, on diamond, are each for one mechanism. RPBE has no dispersion term, so can put a state that dispersion binds, as it does a large adsorbed molecule, far too high. The methods' agreement is therefore also counted without it."}, {"for": ["at the two atoms of one dimer (Si–Cl and C–H)"], "about": "Plane-wave PAW DFT on slabs in the DFT code, with no zero-point terms. A learned potential proposed the structures, r²SCAN+rVV10 converged them, and any other method is a single point on those. This sort of step missed our check against measurements. Against 6 measured barriers to the desorption of H₂ from Si, Ge and diamond, and of HCl and HBr from Ge, with zero-point terms added and the lowest of our mechanisms for each, r²SCAN+rVV10 was off by 0.33 eV on average (15% of their mean size), and too high in 4. On the same structures the error was 0.34 eV (15%) in HSE06-D3(BJ), 0.43 eV (19%) in rev-vdW-DF2, 0.49 eV (21%) in RPBE. Of 8 differences over 0.3 eV between those cases, r²SCAN+rVV10 had the right sign in 8, and was off by 0.63 eV (39%) on average. Most of the references rest on desorption peaks with an assumed prefactor, and are uncertain by about 15%. The largest misses, on diamond, are each for one mechanism. RPBE has no dispersion term, so can put a state that dispersion binds, as it does a large adsorbed molecule, far too high. The methods' agreement is therefore also counted without it. A value “on a cluster” is a hybrid's on the slab, corrected to the named method on a cluster that is cut from it, and so isn't independent of that hybrid's."}], "members": [{"member": "at neighbouring atoms of two dimers in one row (Si–Cl and C–H)", "note": "Its own record lists a doubt.", "r²SCAN+rVV10": 3.59, "HSE06-D3(BJ)": 3.72, "rev-vdW-DF2": 3.46, "RPBE": 3.16}, {"member": "at the two atoms of one dimer (Si–Cl and C–H)", "note": "Its own record lists a doubt.", "r²SCAN+rVV10": 3.21, "CCSD(T) on a cluster": 3.16, "HSE06-D3(BJ)": 3.29, "rev-vdW-DF2": 3.0, "RPBE": 2.7, "ωB97M-V": 3.34}], "agreement": {"margin": 0.03, "all methods but RPBE and CCSD(T) on a cluster": {"on_each_member's_sign": {"agree": 2, "disagree": 0}, "on_each_pair's_order": {"agree": 1, "disagree": 0}}, "all methods": {"on_each_member's_sign": {"agree": 2, "disagree": 0}, "on_each_pair's_order": {"agree": 1, "disagree": 0}}, "HSE06-D3(BJ) against r²SCAN+rVV10": {"on_each_member's_sign": {"agree": 2, "disagree": 0}, "on_each_pair's_order": {"agree": 1, "disagree": 0}, "mean_difference": 0.105, "mean_absolute_difference_as_percent_of_the_mean_size": 3.1, "mean_absolute_difference_in_changes_between_members_as_percent_of_their_mean_size": 13.2}, "rev-vdW-DF2 against r²SCAN+rVV10": {"on_each_member's_sign": {"agree": 2, "disagree": 0}, "on_each_pair's_order": {"agree": 1, "disagree": 0}, "mean_difference": -0.17, "mean_absolute_difference_as_percent_of_the_mean_size": 5.0, "mean_absolute_difference_in_changes_between_members_as_percent_of_their_mean_size": 21.1}, "RPBE against r²SCAN+rVV10": {"on_each_member's_sign": {"agree": 2, "disagree": 0}, "on_each_pair's_order": {"agree": 1, "disagree": 0}, "mean_difference": -0.47, "mean_absolute_difference_as_percent_of_the_mean_size": 13.8, "mean_absolute_difference_in_changes_between_members_as_percent_of_their_mean_size": 21.1}}}]}